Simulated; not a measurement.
{"formula": "Ag2In", "space_group": "C2/c", "property": "electric field gradients and quadrupole couplings", "method": {"name": "r²SCAN", "program": "dft", "known_error": "In our tests on 74 crystals, 83 quadrupole couplings of various elements lay typically 10% from the measured ones, and within 25% four times in five, though small ones can be far off."}, "notes": ["The gradients are for atoms at rest. Vzz is the tensor's principal value of largest size. A coupling is the size of eQVzz/h, for the isotope's tabulated quadrupole moment Q (Stone, IAEA, INDC(NDS)-0833, 2021).", "Spin–orbit coupling is left out, which can move the gradients at and beside In. In our tests it moved some heavy elements' by next to nothing, and Bi's in Bi₂Se₃ by over half."], "caution": "Some of these results are doubtful; see the notes after them.", "structure": {"cell": {"a": 8.933, "b": 5.208, "c": 5.781, "beta": 122.53}, "sites": [["Ag", "8f", 0.1665, 0.086, 0.2553], ["In", "4e", 0, 0.5983, 0.25]], "relaxed_in": "r²SCAN", "starting_structure": "a calculated one, made by putting other elements into a structure from the Materials Project or the Crystallography Open Database and relaxing it with the learned potential PET-OMat"}, "values": {"sites": {"Ag": {"Vzz_1e21_V_per_m2": 1.18, "asymmetry": 0.64}, "In": {"Vzz_1e21_V_per_m2": 2.71, "asymmetry": 0.35, "Vzz_axis": "at 71° to its shortest bond (to Ag)", "isotope": "115In", "quadrupole_coupling_size_MHz": 50.6, "highest_NQR_line_MHz": 8.35}}}, "ground_state": {"method": "r²SCAN", "program": "dft", "energy_above_hull_meV_per_atom": 12, "magnetic_order": "none"}, "notes_on_the_results": {"notes": ["At In, a coarser mesh of k-points changes the gradient by 9%.", "By Löwdin's projections, In's p orbital along the axis of Vzz holds 0.78 electrons, and the two across it 0.90 each on average. These counts move charge from anions to cations, so they compare only between sites with like neighbours, and to about 0.03 electron. In our tests an imbalance of under 0.2 electron followed the gradient poorly.", "At Ag, a coarser mesh of k-points may change the gradient by up to a quarter, or by 0.04 × 10²¹ V/m² where it is small."]}, "run_times": {"this_property": ["r²SCAN single point with electric field gradients, 2 runs (6 atoms): 7 s (1,584 k-points) and 17 s (3,584 k-points) on 16 vCPUs (AMD EPYC).", "r²SCAN single point (6 atoms, 800 k-points): 26 s on 4 vCPUs (AMD EPYC).", "Together these used 8.1 vCPU-minutes."]}}